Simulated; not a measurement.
{"property": "core-level binding energies and their shifts (XPS)", "surface": "bare Ta(110)", "species": "What this step leaves on the surface.", "step": "Dissociative adsorption, on bare Ta(110): SiH₄ dissociates at its bond to H", "equation": "SiH₄ → SiH₃* + H*", "notation": "A star marks what is bound to the surface.", "molecules": ["SiH₄, silane"], "structure_from": "r²SCAN+rVV10 in our DFT code relaxed it, after a search with a learned potential. In that functional the step's energy is -3.33 eV, where a negative one is downhill. That doesn't show that the step occurs, and the product may have lower forms.", "series": ["Core levels after a step on several surfaces: SiH₄ dissociates at its bond to H, changing the surface", "Core levels after a step on bare Ta(110): MH₄ dissociates at its bond to H, changing the central atom M", "Core levels after a step on bare Ta(110): SiL₄ dissociates at its bond to L, changing the ligand L", "Core levels after a step on bare Ta(110): a precursor of Si dissociates at its bond to H, changing the rest of the precursor", "Core levels after a step on bare Ta(110): SiH₄ loses one H after another, the first as it arrives from the gas, changing the number of ligands already lost"], "slab": "The slab was cut from the bulk crystal, with 4 atomic layers. The lowest 2 are held at the bulk's places. Here its cell has 64 Ta, Si and 4 H in all, on 1.23 nm², which makes 0.81 of the added species per nm².", "definition": "A binding energy is the energy that takes one electron out of that atom's core shell, with the other electrons relaxed and the nuclei held, as in the main line of an X-ray photoelectron spectrum (XPS). It counts from the Fermi level. For a shift from a gas, the clean face's work function is added. A shift is this line less the other, so that a positive one is a higher binding energy. Its initial-state part is the change in the depth of the shell's Kohn–Sham level without a hole, and its final-state part is the rest, which is negative where the hole is better screened. Satellites, multiplets and vibrations are left out.", "method": "Plane-wave PAW DFT in VASP 6.6.1, in r²SCAN, RPBE and PBEsol, all on that one structure, with a cutoff of 450 eV, real-space projectors, Gaussian smearing of 0.15 eV, a shifted 3×3 mesh, and the Coulomb kernel cut off across the vacuum. The PAW files are Ta_pv, Si_GW and H. Each energy is the difference of two self-consistent total energies, with and without the hole (ΔSCF). The hole is spherical and has no spin, and the rest of the core is frozen. The runs have no spin. The electron goes to the Fermi level. Our own classical correction, for a charge and its mirror image with the calculated dipole, takes out the repulsion of the hole's periodic images. Charges are Bader's, from critic2, and count the hole's own. They're only a rough guide to a shift, since a hole makes its atom's basin swell, and the border between two atoms of one element moves easily. So a species' gain of Bader electrons overstates what the hole draws from the slab, most of all where its atom is bonded to the surface. A bond here is a distance within about 0.4 Å of the sum of two covalent radii. For H that is 0.3 Å, so a line's fragment may be named without an H that bridges to the surface.", "scale": "The calculation gives only differences, so each functional is made to match one measured line of each element, which no shift depends on: Si 2p3/2 at 107.1 eV in SiH4 gas (our estimate from the 107.3 eV that Ozaki et al., 2016 give for Si 2p, which we take for the doublet's centre); Ta 4f7/2 at 21.6 eV from the Fermi level in tantalum (as given by the X-Ray Data Booklet).", "known_errors": "Our lab check was on faces of metals, clean and with atoms or small molecules. r²SCAN missed 19 measured shifts of the substrate's own top atoms by 0.07 eV on average, or 20% of their mean size (RPBE by 0.06 eV and PBEsol by 0.06 eV), and by 0.1 at most, and had the right sign in 15 of the 15 of 0.2 eV or more. It missed 34 binding energies by 0.20 eV on average, or 0.05% (RPBE by 0.26 eV and PBEsol by 0.27 eV), and by 0.7 at most. In a change of those from one species or surface to another it missed by 0.29 eV, or 23% of the changes' mean size. That met our own marks. It had no case like this one, with such a species on this sort of substrate, so these values' errors may be larger. On the molecules by which we chose the PAW files, r²SCAN's shifts differed on average from those of all-electron PySCF, whose whole core relaxes, by 0.18 eV for Si (7%; 6 molecules; 0.11 eV in the final-state part alone) and 0.19 eV for Ta (6%; 3 molecules; 0.07 eV in the final-state part alone). In tests on Al, Cu or Ru, a line moved by 0.02 eV on average and 0.07 at most with the holes twice as far apart, at the same coverage (6 holes, in PBEsol); by 0.01 eV on average and 0.02 at most with a finer k-mesh (6 holes, in PBEsol); by 0.04 eV on average and 0.14 at most with a cutoff of 600 eV and exact projectors (6 holes, in r²SCAN). At the top of a tall species the holes' distance moved one by 0.11 eV. No thicker slab of a metal was tested. No shift of a surface species from a free molecule was checked against measurements, and such a one also has the error of the face's vacuum level. The lines are for this coverage, and include the field of the species in the other cells. In three PBEsol tests outside metals, a quarter of the coverage moved a line by 0.14 to 0.37 eV, or 14 to 27% of the species' change to the vacuum level. A line also depends on its structure: bonds 0.02 Å shorter moved one molecule's Hf 4f by 0.22 eV.", "doubts_on_the_structure": ["Each line's atom is described by its bonds in the structure that was used."], "substrate": {"about": "Its own lines are of a hole in a supercell of 64 atoms of the bulk crystal, at the slab's calculated lattice. The scales' crystals have lattices of their own, so even a pure metal's line can differ a little from the one that sets its scale.", "binding_energy_eV": {"Ta 4f7/2": {"r²SCAN": 21.57, "RPBE": 21.57, "PBEsol": 21.57}}, "clean_face's_work_function_eV": {"r²SCAN": 4.89, "RPBE": 4.66, "PBEsol": 4.88}, "work_function_with_the_species_in_r²SCAN_eV": 4.77}, "lines": [{"line": "Si 2p3/2", "atom": "Si1", "which_is": "Si in SiH3, bonded to 3 H, and to 3 Ta of the surface", "atoms_like_it_with_itself": 1, "bond_lengths_ang": {"H": [1.49, 1.63, 1.67], "surface Ta": [2.6, 2.62, 2.63]}, "height_over_the_clean_face's_outermost_heavy_atom_ang": 1.9, "binding_energy_eV": {"r²SCAN": 99.41, "RPBE": 99.5, "PBEsol": 99.54}, "shifts": [{"from": "free SiH4's Si bonded to 4 H", "eV": {"r²SCAN": -2.8, "RPBE": -2.95, "PBEsol": -2.68}, "initial-state_part_in_r²SCAN_eV": 0.97, "final-state_part_in_r²SCAN_eV": -3.77}], "in_r²SCAN": {"bader_charge_without_and_with_the_hole_e": [1.08, 0.15], "species'_gain_of_bader_electrons_with_the_hole": 1.02, "correction_for_the_hole's_images_already_included_eV": 0.0}}, {"line": "Ta 4f7/2", "atom": "Ta2", "which_is": "surface Ta bonded to 2 H and 10 Ta, and to Si of the species", "atoms_like_it_with_itself": 1, "bond_lengths_ang": {"H": [1.91, 1.99], "Ta": "2.83 to 3.41", "species Si": [2.62]}, "height_over_the_clean_face's_outermost_heavy_atom_ang": 0.2, "binding_energy_eV": {"r²SCAN": 22.17, "RPBE": 22.13, "PBEsol": 22.1}, "shifts": [{"from": "the substrate's own line", "eV": {"r²SCAN": 0.6, "RPBE": 0.56, "PBEsol": 0.54}, "initial-state_part_in_r²SCAN_eV": 0.61, "final-state_part_in_r²SCAN_eV": -0.01}], "in_r²SCAN": {"bader_charge_without_and_with_the_hole_e": [0.48, -0.28], "correction_for_the_hole's_images_already_included_eV": 0.0}}, {"line": "Ta 4f7/2", "atom": "Ta3", "which_is": "surface Ta bonded to H and 10 Ta", "atoms_like_it_with_itself": 2, "bond_lengths_ang": {"H": [1.98], "Ta": "2.76 to 3.32"}, "height_over_the_clean_face's_outermost_heavy_atom_ang": 0.0, "binding_energy_eV": {"r²SCAN": 21.89, "RPBE": 21.87, "PBEsol": 21.87}, "shifts": [{"from": "the substrate's own line", "eV": {"r²SCAN": 0.32, "RPBE": 0.3, "PBEsol": 0.3}, "initial-state_part_in_r²SCAN_eV": 0.4, "final-state_part_in_r²SCAN_eV": -0.08}], "in_r²SCAN": {"bader_charge_without_and_with_the_hole_e": [0.09, -0.62], "range_of_the_like_atoms'_initial-state_shifts_from_this_one_eV": [0.0, 0.25], "correction_for_the_hole's_images_already_included_eV": 0.0}}, {"line": "Ta 4f7/2", "atom": "Ta4", "which_is": "surface Ta bonded to H and 10 Ta, and to Si of the species", "atoms_like_it_with_itself": 1, "bond_lengths_ang": {"H": [1.94], "Ta": "2.75 to 3.41", "species Si": [2.6]}, "height_over_the_clean_face's_outermost_heavy_atom_ang": 0.1, "binding_energy_eV": {"r²SCAN": 21.87, "RPBE": 21.85, "PBEsol": 21.85}, "shifts": [{"from": "the substrate's own line", "eV": {"r²SCAN": 0.3, "RPBE": 0.28, "PBEsol": 0.28}, "initial-state_part_in_r²SCAN_eV": 0.36, "final-state_part_in_r²SCAN_eV": -0.06}], "in_r²SCAN": {"bader_charge_without_and_with_the_hole_e": [0.19, -0.56], "correction_for_the_hole's_images_already_included_eV": 0.0}}, {"line": "Ta 4f7/2", "atom": "Ta5", "which_is": "surface Ta bonded to 10 Ta, and to Si of the species", "atoms_like_it_with_itself": 1, "bond_lengths_ang": {"Ta": "2.78 to 3.41", "species Si": [2.63]}, "height_over_the_clean_face's_outermost_heavy_atom_ang": 0.0, "binding_energy_eV": {"r²SCAN": 21.81, "RPBE": 21.79, "PBEsol": 21.79}, "shifts": [{"from": "the substrate's own line", "eV": {"r²SCAN": 0.24, "RPBE": 0.22, "PBEsol": 0.23}, "initial-state_part_in_r²SCAN_eV": 0.31, "final-state_part_in_r²SCAN_eV": -0.07}], "in_r²SCAN": {"bader_charge_without_and_with_the_hole_e": [0.09, -0.66], "correction_for_the_hole's_images_already_included_eV": 0.0}}], "agreement_of_the_functionals": {"shifts_whose_sign_they_agree_on": 5, "shifts_whose_sign_they_disagree_on": 0, "their_mean_span": "0.08 eV, or 9% of the shifts' mean size"}, "clean_face's_top_atoms'_binding_energies_in_r²SCAN_eV": ["Ta bonded to 10 Ta, 0.0 Å deep: 21.91", "Ta bonded to 14 Ta, 2.2 Å deep: 21.58"], "structure": {"about": "In Å, with z along the outward normal. The atoms with lines are numbered, and the rest of the species and the slab's nearest atoms follow.", "cell_ang": [[11.41, 0.0, 0.0], [-3.803, 10.757, 0.0], [0.0, 0.0, 21.0]], "atoms": ["Si1 0.00 0.00 0.00", "Ta2 1.54 -1.18 -1.76", "Ta3 -1.26 6.93 -1.96", "Ta4 0.57 1.71 -1.88", "Ta5 -1.43 -1.06 -1.94", "H -0.32 -0.09 1.45", "H 0.57 1.52 0.05", "H 1.48 -0.76 0.11", "H -2.59 7.85 -0.82", "Ta -0.34 4.31 -1.93", "Ta -2.26 5.65 -4.19", "Ta -0.36 8.34 -4.17", "Ta -2.28 -2.42 -4.20", "Ta -0.37 0.28 -4.15", "Ta -4.23 -1.08 -1.94", "Ta 1.55 2.98 -4.21", "Ta -2.29 1.65 -1.93", "Ta 1.59 6.97 -1.94", "Ta 0.58 -2.42 -4.17", "Ta 4.42 -1.08 -1.93", "Ta -4.14 7.02 -1.90", "Ta 3.48 1.61 -1.96", "Ta 2.48 0.28 -4.15", "Ta 0.60 5.65 -4.19", "Ta -3.22 0.28 -4.18", "Ta -1.31 2.97 -4.17", "Ta 2.49 4.29 -1.95", "Ta -3.21 -3.74 -1.95", "Ta -3.23 4.33 -1.95"]}, "run_times": ["the ground state of a slab in VASP, in PBEsol and then RPBE and then r²SCAN (69 atoms): 1,842 s on 16 vCPUs (Intel Xeon).", "a core hole of a slab in VASP, in PBEsol and then RPBE and then r²SCAN, 5 runs (69 atoms): 1,880 to 2,105 s each on 16 vCPUs (Intel Xeon)."]}